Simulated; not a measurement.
{"formula": "Ca3CoIrO6", "space_group": "C2/c", "property": "band gap", "method": {"name": "HSE06, without phonons or spin–orbit coupling", "program": "dft", "known_error": "In our tests on 44 magnetic insulators of 3d metals, HSE06 missed the measured gap, mostly an edge of absorption, by 0.7 eV on average, and was usually too wide."}, "notes": ["Whether the gap is direct is judged in the zone of the magnetic cell, which is twice as large as the crystal's primitive cell and folds its bands.", "Spin–orbit coupling, which is left out, may change this gap.", "An atomic sphere holds only a third to three quarters of a 4d or 5d ion's spin.", "The remaining notes are on the crystal's structure and ground state.", "The magnetic orders were compared without spin–orbit coupling, which is strong on Ir, and can change which is lowest.", "r²SCAN+U can choose the wrong magnetic order, or give one to a crystal that really has none.", "With a U, an order of the d orbitals can distort a crystal far more than it really does."], "caution": "Some of these results are doubtful; see the notes after them.", "values": {"band_gap_eV": 1.71, "gap_type": "direct", "least_direct_gap_eV": 1.71, "band_gap_with_spin_orbit_eV": null, "sizes_of_the_largest_moments_within_atomic_spheres_μB": {"Co": 2.64, "Ir": 0.49}}, "structure": {"cell": {"a": 9.066, "b": 9.193, "c": 6.356, "beta": 91.8}, "sites": [["Ca", "4e", 0, 0.1115, 0.25], ["Ca", "8f", 0.1822, 0.4302, 0.3834], ["Co", "4e", 0, 0.7429, 0.25], ["Ir", "4c", 0.25, 0.25, 0], ["O", "8f", 0.0539, 0.3524, 0.0366], ["O", "8f", 0.1231, 0.0822, 0.91], ["O", "8f", 0.2331, 0.3208, 0.7044]], "relaxed_in": "r²SCAN+U (U = 2.3 eV on Co)", "starting_structure": "a calculated one from the Materials Cloud three-dimensional crystals database, as copied in the data set Massive Atomic Diversity"}, "ground_state": {"method": "r²SCAN+U", "program": "dft", "energy_above_hull_meV_per_atom": 28, "band_gap_eV": 0.49, "band_gap_with_spin_orbit_eV": 0.37, "magnetic_order": "antiferromagnetic", "kind_of_order_is_decided_in_this_method": false}, "notes_on_the_results": {"notes": ["HSE06 can hold up moments and open a false gap in a compound of a 4d or 5d metal that is really a metal, as many ruthenates and molybdates are.", "HSE06 with spin–orbit coupling isn't set up here for magnets. The change that the coupling makes in r²SCAN+U would leave a gap of 1.59 eV, but what it does to this partly filled shell there needn't hold in HSE06.", "The remaining notes are on the crystal's structure and ground state.", "The crystal's relaxation began in space group R-3c with 22 atoms in the primitive cell, and didn't keep that symmetry.", "The magnetic order is undecided, since the lowest states are too close to rank with confidence.", "The gap depends on the order: in r²SCAN+U and on the same k-points, another state, with a net moment of 4.0 μB per formula unit, has a gap that is 0.07 eV narrower.", "The ground state's band edges weren't searched for again with spin–orbit coupling, so its gap with that may be too wide."]}, "run_times": {"this_property": ["HSE06 single point with band energies (44 atoms, 18 k-points, bands at 5 k-points, spin-polarised): 2.3 min on 32 vCPUs (AMD EPYC)."]}}